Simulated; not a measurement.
{"formula": "CePaSi2O8", "space_group": "I-4m2", "property": "refractive index and optical absorption", "method": {"name": "r²SCAN by independent particles, moved to HSE06's gap, without excitons, local fields, phonons or spin–orbit coupling", "program": "dft"}, "notes": ["Coordinates of k are in the reciprocal axes of the conventional cell.", "The remaining notes are on the crystal's structure and ground state.", "Few compounds of Pa have been made, so a missing competing phase is likelier than usual.", "r²SCAN leaves the 4f electron of trivalent Ce at the Fermi level, which can make an insulator a metal. A partly filled 4f shell has several states in r²SCAN, and a calculation can end in one that is up to 0.1 eV per atom above the lowest.", "Beside the open 4f shell of trivalent Ce, Eu or Yb, the gap in r²SCAN usually opens at the 4f levels, and was 4 to 8 times too narrow in our tests on five oxides.", "r²SCAN can choose the wrong magnetic order, or give one to a crystal that really has none."], "caution": "Some of these results are doubtful; see the notes after them.", "structure": {"cell": {"a": 7.042, "c": 6.238}, "sites": [["Ce", "2a", 0, 0, 0], ["Pa", "2c", 0, 0.5, 0.25], ["Si", "2b", 0, 0, 0.5], ["Si", "2d", 0, 0.5, 0.75], ["O", "8i", 0.1837, 0, 0.6616], ["O", "8i", 0.3268, 0, 0.0767]], "relaxed_in": "r²SCAN", "starting_structure": "a calculated one from the Alexandria database"}, "values": {"refractive_index_at_589_nm": null, "onset_of_direct_absorption_at_1_per_μm_eV": null}, "ground_state": {"method": "r²SCAN", "program": "dft", "energy_above_hull_meV_per_atom": 35, "magnetic_order": "ferromagnetic", "kind_of_order_is_decided_in_this_method": false}, "notes_on_the_results": {"notes": ["The unshifted direct gap is under 0.15 eV. The dipoles grow as one over that gap, and a shift doesn't shrink them, so the absorption near the edge can be far too high. So none of the figures in these notes is given as a value.", "Optical spectrum by independent particles, in the DFT code with r²SCAN, without excitons, local fields, phonons or spin–orbit coupling. Every transition is moved up by 1.13 eV, which makes the least direct gap 1.27 eV, as in HSE06. The band gap in HSE06 is 1.22 eV, and without phonons nothing is absorbed between the two.", "The transition across r²SCAN's least direct gap, at a point near k = (0.34, 0.34, 0.5), is weak: its Kane energy 2|p|²/m is 0.01 eV, as a mean over polarisations. No transition at that point up to 3.0 eV higher has a mean Kane energy of 1 eV. But absorption is strong just above that gap, from transitions at other k-points, so this one doesn't describe the edge, which is given no Kane energy.", "Averaged over polarisations, absorption reaches 1 per μm (10⁴ cm⁻¹) at 1.27 eV, which is 0.05 eV above the band gap of 1.22 eV, and 10 per μm at 1.27 eV. At 589 nm (2.10 eV) it is 1.6 per μm.", "Up to 8 eV, the mean ε₂, smoothed by 0.1 eV, has peaks of 11 at 1.3 eV and 3.1 at 5.9 eV.", "With the ions held, the mean permittivity is 5.49 in the static limit, for a long-wave index of 2.34 and a birefringence of 0.636. At 589 nm the mean refractive index is 1.47 (1.31 across c and 1.75 along c), with a birefringence of 0.894. That photon's energy lies above the direct gap, so the index there is the real part of a complex one, and can change fast with the wavelength. The mean index rises by 0.8482 from 656 to 486 nm, for an Abbe number of 0.6, which doesn't count, since the crystal absorbs at or near those wavelengths.", "Sunlight (AM1.5G) offers 39.1 mA/cm² above the band gap of 1.22 eV, of which a film 500 nm thick on a mirror, with no reflection at its front, absorbs 27.3. With only the radiative loss of a perfect absorber with that gap, the film's efficiency would be 22.9%.", "The shift exceeds the gap that it corrects, so the strength of the absorption near the edge is uncertain. In a magnet one shift for all transitions is crude, and those within an ion's own shell, which colour many such crystals, are missing. Its magnetic order, with its orbitals, has less symmetry than the given structure, and so adds to any difference between polarisations. Domains, or warmth, would average that part out. With Pa, spin–orbit coupling could lower the edge by anything from almost nothing to about 1.2 eV, and no value from this spectrum is corrected for that. If p, d or f levels of Pa form a band edge, spin–orbit coupling mixes them, which can brighten a weak or forbidden transition, though not one that parity forbids. r²SCAN misplaces the f levels of Ce and Pa, so the transitions from or to them are unreliable.", "The order of its spins splits polarisations that the given structure makes alike, so the spread of the onsets is unsure, and the birefringence may owe something to that order.", "The remaining notes are on the crystal's structure and ground state.", "A distortion to a lower symmetry shifts atoms by up to 0.01 Å, which is averaged out in the structure that is given."], "on_the_method": {"known_error": "Our tests don't cover a spectrum that fails its checks."}}, "run_times": {"this_property": ["HSE06 single point with band energies (12 atoms, 45 k-points, bands at 7 k-points, spin-polarised): 4.4 min on 16 vCPUs (Intel Xeon).", "r²SCAN single point with independent-particle optics, 2 runs (12 atoms, 256 k-points, spin-polarised): 5.3 min (1 k-point for the optics, 39 empty bands) and 8.3 min (59 empty bands, k·p interpolation between the k-points) on 16 vCPUs (Intel Xeon).", "Together these used 4.8 vCPU-hours."]}}